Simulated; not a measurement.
{"formula": "In3GaO6", "space_group": "Ia-3", "property": "point defect", "of": {"defect": "interstitial H"}, "method": {"name": "r²SCAN supercell at one k-point, searched from several starting structures in PBEsol, corrected for its size, and set against HSE06's band edges", "program": "VASP 6.6.1, with our DFT code for the band edges and the permittivity, and pydefect 0.10.1 for the correction", "known_error": "Hydrogen's levels were 0.07 eV from measured ones on average in eight semiconductors; formation energies were 0.5 eV off for Schottky and Frenkel pairs, nearly all in halides, and a like calculation of neutral oxygen vacancies was 0.8 eV off."}, "notes": ["Charges from +1 to −1 were calculated, in a supercell of 80 atoms whose images lie 9.9 Å apart. There, at one mean-value k-point, away from Γ, VASP relaxed ten defect structures with PBEsol, and then, with r²SCAN, the best at each charge that the defect held. A relaxation stops, often at its first step in the second functional, once it is predicted to gain under 4 meV more in the first or 8 meV in the second, and that gain is counted. One that runs out of steps may have up to 50 meV left. The size correction (after Kumagai and Oba) uses a static permittivity of 11.2.", "Only its likeliest places were calculated, so a lower one may have been missed. Only the nearest neighbours are listed, so longer bonds may be left out. HSE06 often makes so wide a gap too narrow, by a few tenths of an eV or, in the widest, by over 2 eV, so levels may lie further from one edge or both than is given, and one just inside the true gap may be missed. The edges' error also passes into the formation energies of charged states, and of those with a shallow or localised carrier.", "The remaining notes are on the crystal's structure and ground state.", "The gap of an oxide of Zn, Cd, In or tetravalent Sn in r²SCAN is often half the real one."], "caution": "Some of these results are doubtful; see the notes after them.", "values": {"host_band_gap_eV": 2.75, "stable_charges": [1, 0], "transition_levels": [{"charges": "+1/0", "above_valence_band_eV": 2.72, "below_conduction_band_eV": 0.02, "kind": "shallow donor"}], "formation_energy_with_fermi_level_at_valence_band_top_eV": {"+1": -1.76, "0": 0.97}, "formation_energy_with_fermi_level_in_mid_gap_eV": -0.38, "growth_for_these_energies": {"favours_the_defect": "most", "chemical_potentials_from_elements_at_0_K_eV": {"H": -0.71}, "in_equilibrium_with": ["H₂ gas at 1000 K and 1 bar"]}}, "structure": {"cell": {"a": 9.935}, "sites": [["In", "24d", 0.2864, 0, 0.25], ["Ga", "8a", 0, 0, 0], ["O", "48e", 0.0868, 0.1331, 0.6291]], "relaxed_in": "r²SCAN", "starting_structure": "an ordered model of a disordered alloy, made by putting other elements into a structure from the Materials Project or the Crystallography Open Database and relaxing it with the learned potential PET-OMat"}, "ground_state": {"method": "r²SCAN", "program": "our DFT code", "energy_above_hull_meV_per_atom": 39, "magnetic_order": "none"}, "notes_on_the_results": {"notes": ["Aligned by the mean electrostatic potential, HSE06's valence-band top lies 0.74 eV below r²SCAN's, and its conduction-band bottom 0.23 eV above r²SCAN's, whose gap is 1.78 eV with the supercell's settings. Unless it is said below, a deep level stays put while those edges move, so its depth changes by that edge's shift.", "The level (+1/0) is shallow: no deeper state of its electron was found by a search that began in PBEsol, and a hydrogen-like model with a calculated band mass of 0.22 free-electron masses binds it by roughly 0.023 eV.", "At a charge of +1, it has 1 O at 1.01 Å.", "With the Fermi level at the valence-band top, the formation energy is 5.13 eV at a charge of −1. By these runs that charge is never stable, and in a larger cell the defect may not keep it.", "H₂ is taken as no richer than at 1000 K and 1 bar, and all else is at 0 K. Steam and hydrogen's other gaseous compounds are counted only as solids at 0 K, so in a crystal that hydrogen reduces easily the true formation energy is higher. With the Fermi level less than 1.76 eV above the valence-band top its energy is below zero, so it would form until it had pushed the Fermi level back.", "The remaining notes are on the crystal's structure and ground state.", "Another structure of this formula, one from Alexandria in space group R-3, lies 19 meV per atom below the crystal."]}, "run_times": {"this_property": ["Our DFT code, r²SCAN single point (40 atoms, 3×3×3 k-mesh): 15 s on 4 vCPUs (Intel Xeon Platinum 8259CL).", "Our DFT code, HSE06 single point with band energies (40 atoms, 3×3×3 k-mesh, bands at 2 k-points): 2.5 min on 16 vCPUs (AMD EPYC).", "Our DFT code, r²SCAN single point with band energies (40 atoms, 32 k-points, bands at 4 k-points): 28 s on 4 vCPUs (AMD EPYC).", "Our DFT code, r²SCAN DFPT Γ-point phonons, permittivity and Born charges with their ground state (40 atoms, 32 k-points, 32-point k-mesh for the density and further k-points of its own for the field's response): 2.5 min on 16 vCPUs (AMD EPYC).", "pydefect, finite-size charge corrections, 10 runs: 2 to 3 s each on 4 vCPUs (AMD EPYC), summing to 22 s.", "Its runs, timed or not, include those on the perfect crystal, and any on an element, but not those behind its hull of competing phases."]}}